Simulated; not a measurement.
{"formula": "HfTiSnC", "space_group": "P6_3mc", "property": "relaxed structure and formation energy", "method": {"name": "r²SCAN", "program": "dft", "known_error": "On alloys and other crystals with few anions or none in our tests, it missed measured formation enthalpies by 0.05 eV per atom and volumes by 1.5% on average. Its competing phases and elements may have used any of our builds. Put on one zero, their energies agreed within 0.13 meV per atom in nine of ten, but about one magnetic run in fifty ended in another state."}, "notes": ["A learned potential took the relaxation's first steps, and DFT finished it. No distortion of lower symmetry was looked for, except any that an order of spins or orbitals brings, so the crystal may be unstable against one.", "The values with spin–orbit coupling rest on a further run, with no atom moved. All the others leave it out.", "The hull is built from a list of measured and predicted phases of these elements, in the same method. Most of those were relaxed by a learned potential and then loosely by DFT, which in a few left the potential's cell as it was.", "In our tests the cohesive energies of 22 transition metals missed by 0.4 eV per atom on average, and a compound carries its elements' errors in proportion.", "The states at the Fermi level are averaged over about 0.1 eV.", "Our list of phases has no other structure of this formula, so none was compared.", "r²SCAN puts grey tin, the reference for Sn, about 0.1 eV per atom too far below white tin, the metal (against the real difference in Mehl et al., arXiv:2010.07168). So a metal's formation energy can be about 0.1 eV too high for each Sn atom, as our fit to measured intermetallics also finds, with a wide scatter. That changes its energy above the hull only where elemental Sn is a competing phase."], "structure": {"cell": {"a": 3.254, "c": 14.081}, "sites": [["Hf", "2b", "1/3", "2/3", 0], ["Ti", "2b", "1/3", "2/3", 0.3343], ["Sn", "2b", "1/3", "2/3", 0.6726], ["C", "2a", 0, 0, 0.4114]], "relaxed_in": "r²SCAN", "before_relaxation": {"source": "a calculated one from the Open Quantum Materials Database", "space_group": "P6_3mc", "cell": {"a": 3.264, "c": 14.136}, "sites": [["Hf", "2b", "1/3", "2/3", 0], ["Ti", "2b", "1/3", "2/3", 0.3353], ["Sn", "2b", "1/3", "2/3", 0.6736], ["C", "2a", 0, 0, 0.4124]]}}, "values": {"formation_energy_eV_per_atom": -0.798, "energy_above_hull_meV_per_atom": 19, "cohesive_energy_eV_per_atom": 6.28, "band_gap_eV": 0.0, "states_at_fermi_level_per_eV_per_atom": 0.4, "unenhanced_sommerfeld_coefficient_mJ_per_K2_per_mol_of_atoms": 0.95, "density_g_per_cm3": 9.19, "volume_Å3_per_atom": 16.14, "magnetic_order": "none", "formation_energy_with_spin_orbit_eV_per_atom": -0.798, "band_gap_with_spin_orbit_eV": 0.0, "states_at_fermi_level_with_spin_orbit_per_eV_per_atom": 0.41, "dimensions_of_bonding": 3, "is_polar": true, "nearest_neighbours_Å": {"Ti–C": 2.17, "Hf–C": 2.25, "Ti–Sn": 2.95}, "neighbours": {"Hf": "3 C at 2.25 Å, 3 Ti at 2.99 Å, 3 Sn at 3.07 Å and 6 Hf at 3.25 Å", "Ti": "3 C at 2.17 Å, 3 Sn at 2.95 Å, 3 Hf at 2.99 Å and 6 Ti at 3.25 Å", "Sn": "3 Ti at 2.95 Å, 3 Hf at 3.07 Å and 6 Sn at 3.25 Å [anticuboctahedron]", "C": "3 Ti at 2.17 Å and 3 Hf at 2.25 Å [CTi₃Hf₃ octahedron, angles 85 to 97°]"}, "lowest_mixture_of_other_formulas": [{"formula": "Hf2SnC", "space_group": "P6_3/mmc", "share_of_atoms": 0.5, "formation_energy_eV_per_atom": -0.833, "structure_is_from": "the Materials Project"}, {"formula": "Ti2SnC", "space_group": "P6_3/mmc", "share_of_atoms": 0.5, "formation_energy_eV_per_atom": -0.8, "structure_is_from": "the Materials Project"}], "energy_above_that_mixture_meV_per_atom": 19}, "notes_on_the_results": {"notes": ["Through its 3 C, Hf shares edges with 3 Ti, and corners with 6 Hf (Hf–C–Hf 92°) and 3 Ti. Through its 3 C, Ti shares edges with 3 Hf, and corners with 3 Hf and 6 Ti (Ti–C–Ti 97°). That count leaves out Sn.", "The formation energy is relative to hcp Hf, ω-Ti (lower in r²SCAN than its usual form), grey Sn and graphite.", "No lower state came from starting with parallel or opposed spins."]}, "run_times": {"relaxation_and_ground_state": ["The learned potential PET-MAD, first guess at the structure, which DFT may not use (8 atoms): 17 s on 4 vCPUs (AMD EPYC).", "r²SCAN single point, 8 runs (8 atoms): from 10 s (363 k-points, light settings) to 24 s (363 k-points, spin-polarised, light settings) on 4 vCPUs (AMD EPYC), summing to 2.2 min.", "r²SCAN single point, 3 runs (spin-polarised, light settings): from 21 s (16 atoms, 216 k-points) to 44 s (32 atoms, 108 k-points) on 16 vCPUs (AMD EPYC), summing to 93 s.", "r²SCAN relaxation (8 atoms, 432 k-points, 6 steps): 25 s on 4 vCPUs (AMD EPYC).", "r²SCAN relaxation (8 atoms, 900 k-points, 4 steps): 14 s on 16 vCPUs (AMD EPYC).", "r²SCAN single point with band energies (8 atoms, 432 k-points, bands at 150 k-points): 30 s on 4 vCPUs (AMD EPYC).", "r²SCAN single point with density of states (8 atoms, 162 k-points, 1,296-point k-mesh for the density of states): 18 s on 4 vCPUs (AMD EPYC).", "r²SCAN+SOC single point with density of states (8 atoms, 162 k-points, 1,296-point k-mesh for the density of states): 23 s on 16 vCPUs (AMD EPYC).", "Together these used 49 vCPU-minutes."]}}